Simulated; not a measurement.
{"formula": "Ge5TeSe4", "space_group": "C2/m", "property": "lattice thermal conductivity", "of": {"temperature_K": 300}, "method": {"name": "harmonic phonons by finite displacements in r²SCAN", "program": "Our DFT code for the forces and phonopy 4.13 for the interpolation, with our own scripts for the force constants and sums", "known_error": "In our tests of r²SCAN, 11 of 136 crystals with a measured structure had an imaginary mode, and in 7 crystals whose lowest mode was at 20i to 73i cm⁻¹, VASP's lay within 9 cm⁻¹ of it."}, "notes": ["The values leave out spin–orbit coupling."], "caution": "Some of these results are doubtful; see the notes after them.", "values": {"conductivity_W_per_m_K": null}, "structure": {"cell": {"a": 13.344, "b": 4.028, "c": 9.889, "beta": 119.41}, "sites": [["Ge", "2a", 0, 0, 0], ["Ge", "4i", 0.2057, 0, 0.8047], ["Ge", "4i", 0.4012, 0, 0.6166], ["Te", "2c", 0, 0, 0.5], ["Se", "4i", 0.2017, 0, 0.2914], ["Se", "4i", 0.406, 0, 0.1058]], "relaxed_in": "r²SCAN", "starting_structure": "a calculated one from the Alexandria database"}, "ground_state": {"method": "r²SCAN", "program": "our DFT code", "energy_above_hull_meV_per_atom": 104, "magnetic_order": "none"}, "notes_on_the_results": {"notes": ["No conductivity was calculated, since the Boltzmann equation needs every phonon to be real.", "There are imaginary modes at 6 of the 6 wavevectors that were calculated. The lowest calculated mode is 119i cm⁻¹ at Γ. It has 54% of its kinetic energy on Ge and 41% on Se, and moves the atoms mostly along b. Ge moves furthest. So the crystal would distort at 0 K, unless zero-point motion prevents it. Heat can make such a structure stable, which harmonic phonons can't show.", "The remaining notes are on the crystal's structure and ground state.", "In r²SCAN, a gap as narrow as this crystal's is often half the real one, or less."]}, "run_times": {"this_property": ["Our DFT code, r²SCAN single point (10 atoms, 240 k-points): 40 s on 4 vCPUs (AMD EPYC).", "Our DFT code, r²SCAN single point, 90 runs: from 17 s (10 atoms, 240 k-points) to 1.7 min (20 atoms, 120 k-points) on 16 vCPUs (AMD EPYC), summing to 68 min.", "phonopy, phonon spectrum and thermal properties from given force constants (10 atoms): 1 s on 4 vCPUs (Intel Xeon).", "phonopy, phonon density of states from given force constants (10 atoms): 1 s on 4 vCPUs (Intel Xeon).", "Together these used 18 vCPU-hours."]}}